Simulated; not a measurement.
{"formula": "Co2NiRh", "space_group": "I-4m2", "property": "optical response and colour of a metal", "method": {"name": "r²SCAN", "program": "dft", "known_error": "In our tests on 21 metals, its reflectance near 633 nm missed the measured one by 4 percentage points in the median, but by 19 to 28 in copper, TiN and AuAl₂, and in an earlier test by 38 in VN."}, "notes": ["The spectrum is that of independent particles, without local fields or spin–orbit coupling. The free electrons' damping isn't calculated, but taken as 0.1 eV. The transitions between bands are smeared by 0.1 eV, and their lifetimes, which would smooth peaks and dips, are left out.", "A reflectance is a flat surface's at normal incidence, and the colour is that of its mirror reflection in daylight. They and ε are means over polarisations. The film is free-standing and has that mean ε, and the sunlight is AM1.5G. The sphere is far smaller than the wavelength, and a value for a range is a mean over photon energy.", "These are the figures of the magnetic order that is given, and can change much with that order. The plasma energy and colour can be far off if the moments are false.", "The lowest plasmon is taken as the first energy at which ε₁ rises through zero with an ε₂ under 2, or under 5 if that zero is sharp.", "The remaining notes are on the crystal's structure and ground state.", "r²SCAN puts the magnetic metals Cr, Fe and Co too low in energy beside many of their compounds, so one that has been made can seem unstable, most of all where that element is among its competing phases.", "r²SCAN can give a metal moments that are too large, or that the real one lacks, and can choose the wrong order."], "caution": "The crystal's structure or ground state is in some doubt; see the notes after the results.", "values": {"unscreened_plasma_energy_of_free_electrons_eV": 6.26, "polarisation_of_plasmon_and_onset": "none, as they are those of the mean ε", "lowest_plasmon_eV": null, "interband_onset_eV": null, "reflectance_percent": {"450 nm": 66, "550 nm": 65, "633 nm": 65, "650 nm": 65}, "permittivity_at_633_nm": {"ε1": -8.4, "ε2": 29}, "interband_ε2": {"0.5 eV": 79, "0.75 eV": 49, "1 eV": 38, "1.25 eV": 36, "1.5 eV": 32, "2 eV": 28, "3 eV": 17, "5 eV": 5.3}, "plasmonic_quality_−ε1/ε2_at_633_nm": 0.29, "colour_CIELAB": {"L*": 85, "a*": 0, "b*": -1, "C*": 1}, "sunlight_absorbed_by_an_opaque_piece_percent": 30, "daylight_through_a_10_nm_film_percent": 15, "width_of_hyperbolic_range_eV": 0.0, "absorption_of_a_small_sphere_in_water_um2_per_um3": {"400 to 700 nm": 11, "700 to 1350 nm": 3.7}, "mean_interband_ε2_from_800_to_2500_nm": 44}, "structure": {"cell": {"a": 3.636, "c": 7.081}, "sites": [["Co", "2a", 0, 0, 0], ["Co", "2c", 0, 0.5, 0.25], ["Ni", "2b", 0, 0, 0.5], ["Rh", "2d", 0, 0.5, 0.75]], "relaxed_in": "r²SCAN", "starting_structure": "a calculated one from the Alexandria database"}, "ground_state": {"method": "r²SCAN", "program": "dft", "energy_above_hull_meV_per_atom": 17, "magnetic_order": "ferromagnetic"}, "notes_on_the_results": {"notes": ["The mean ε₁ first rises through zero at 8.76 eV, but with an ε₂ of 2.7 that is too damped to count as a plasmon. With such a loss a zero counts only if its width is under a fifth of its energy, and this one's width is more than that energy. The mean ε has no plasmon up to 24 eV.", "The mean ε₂ of the transitions between bands is already over 1 at 0.3 eV, the lowest energy that is looked at, so no onset is given.", "At 633 nm, depending on the polarisation, it reflects 66% across c and 63% along c, a contrast of 2 points by the unrounded values.", "The absorption of a small sphere of it in water has no strong, clear peak between 0.5 and 5 eV, but rises to 98 μm² per μm³ by 5 eV. The sphere's plasmon needs ε₁ near −3.5 and a small ε₂.", "The remaining notes are on the crystal's structure and ground state.", "The ground state leaves out spin–orbit coupling, which is strong on Rh, and can change or remove the moments, and with them the order and any gap."]}, "run_times": {"this_property": ["r²SCAN single point with independent-particle optics (4 atoms, 4,500 k-points, 2,250-point k-mesh for the optics, 75 bands, k·p interpolation between the k-points, spin-polarised): 3.2 min on 4 vCPUs (AMD EPYC)."]}}